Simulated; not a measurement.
{"formula": "Ni3RhPd", "space_group": "P-1", "property": "electric field gradients and quadrupole couplings", "method": {"name": "r²SCAN", "program": "our DFT code", "known_error": "In our tests on 74 crystals, none a known magnet or with a U, 83 quadrupole couplings lay typically 10% from the measured ones, but small ones can be far off, and in four salts with nearly degenerate d orbitals Fe's Mössbauer splittings were mostly 1.6 to 3 times too large."}, "notes": ["The gradients are for atoms at rest. Vzz is the tensor's principal value of largest size. A coupling is the size of eQVzz/h, for the isotope's tabulated quadrupole moment Q (Stone, IAEA, INDC(NDS)-0833, 2021). A site's number counts its element's sites in the structure's order.", "The gradient at Pd is what is left of large parts that cancel. In our repeats of gradients over 0.3 × 10²¹ V/m² that passed our other checks, our DFT code's and VASP's sizes differed by over a quarter at 3 of 36 sites of Pd and 12 of 55 of Pt.", "The gradients are those of the magnetic state, whose order, uneven filling of the orbitals or slight distortion can give a site a gradient or an asymmetry that the structure's symmetry forbids. Where it makes a site's atoms differ, the largest is given. An NQR line leaves out the hyperfine field of that order, which would split it.", "The remaining notes are on the crystal's structure and ground state.", "r²SCAN can give a metal moments that are too large, or that the real one lacks, and can choose the wrong order."], "caution": "Some of these results are doubtful; see the notes after them.", "structure": {"cell": {"a": 4.471, "b": 4.471, "c": 6.821, "alpha": 72.06, "beta": 71.49, "gamma": 80.85}, "sites": [["Ni", "2i", 0.0464, 0.254, 0.1487], ["Ni", "2i", 0.1401, 0.7578, 0.448], ["Ni", "2i", 0.2408, 0.2501, 0.7543], ["Rh", "2i", 0.338, 0.7584, 0.0534], ["Pd", "2i", 0.4479, 0.2587, 0.3551]], "relaxed_in": "r²SCAN", "starting_structure": "a calculated one from the Alexandria database"}, "values": {"sites": {"Ni1": {"Vzz_1e21_V_per_m2": -1.14, "asymmetry": 0.71, "Vzz_axis": "at 39° to its shortest bond (to Rh)", "isotope": "61Ni", "quadrupole_coupling_size_MHz": 4.48, "highest_NQR_line_MHz": 2.42}, "Ni2": {"Vzz_1e21_V_per_m2": 0.95, "asymmetry": 0.97, "Vzz_axis": "at 84° to its shortest bond (to Ni)", "isotope": "61Ni", "quadrupole_coupling_size_MHz": 3.73, "highest_NQR_line_MHz": 2.13}, "Ni3": {"Vzz_1e21_V_per_m2": -0.94, "asymmetry": 0.13, "Vzz_axis": "at 52° to its shortest bond (to Rh)", "isotope": "61Ni", "quadrupole_coupling_size_MHz": 3.69, "highest_NQR_line_MHz": 1.85}, "Rh": {"Vzz_1e21_V_per_m2": 0.6, "asymmetry": 0.58}, "Pd": {"Vzz_1e21_V_per_m2": -1.45, "asymmetry": 0.91, "isotope": "105Pd", "quadrupole_coupling_size_MHz": 23.1, "highest_NQR_line_MHz": 6.21}}}, "ground_state": {"method": "r²SCAN", "program": "our DFT code", "energy_above_hull_meV_per_atom": 43, "magnetic_order": "ferromagnetic"}, "notes_on_the_results": {"notes": ["By Löwdin's projections, Ni1's d orbitals hold 8.74 electrons, and dxy + dx²−y² − (dxz + dyz)/2 − dz² is −0.01, with z along the axis of Vzz; Ni2's d orbitals hold 8.75 electrons, and dxy + dx²−y² − (dxz + dyz)/2 − dz² is +0.03, with z along the axis of Vzz; Ni3's d orbitals hold 8.74 electrons, and dxy + dx²−y² − (dxz + dyz)/2 − dz² is −0.03, with z along the axis of Vzz. These counts move charge from anions to cations, so they compare only between sites with like neighbours, and to about 0.03 electron. A positive imbalance makes Vzz more positive, but uneven p orbitals, which aren't counted, often outweigh it.", "The gradient at Ni1, Ni2 and Ni3 is less sure than the known error says. In our repeats of gradients over 0.3 × 10²¹ V/m² that passed our other checks, our DFT code's and VASP's sizes differed by over a quarter at 17 of 48 sites of Ni and 12 of 44 of Ir, against 4% of all others.", "At Rh and Pd, a coarser mesh of k-points may change the gradient by up to a quarter, or by 0.04 × 10²¹ V/m² where it is small.", "Where the asymmetry is near 1, Vzz's sign and axis say little.", "The remaining notes are on the crystal's structure and ground state.", "The ground state leaves out spin–orbit coupling, which is strong on Rh, and can change or remove the moments, and with them the order and any gap."]}, "run_times": {"this_property": ["Our DFT code, r²SCAN single point with electric field gradients (10 atoms, 3,564 k-points, spin-polarised): 6.1 min on 32 vCPUs (AMD EPYC).", "Our DFT code, r²SCAN single point with electric field gradients (10 atoms, 1,764 k-points, spin-polarised): 5.6 min on 16 vCPUs (AMD EPYC).", "Our DFT code, r²SCAN single point (10 atoms, 847 k-points, spin-polarised): 2.2 min on 16 vCPUs (AMD EPYC).", "Together these used 5.3 vCPU-hours."]}}